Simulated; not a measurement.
{"formula": "RbCu2VS4", "space_group": "Ama2", "property": "electronic permittivity and Born charges", "method": {"name": "HSE06 perturbation theory, with the ions held, on the structure from r²SCAN", "program": "dft", "known_error": "In our tests of HSE06 on 19 crystals without moments, the electronic permittivity was typically 2% from the measured one, and at worst 35% too low."}, "notes": ["The indices and the reflectance, at normal incidence, hold well below the gap and above the vibrations, and the polarisability is by Clausius and Mossotti's relation. A single permittivity is a mean over directions, and the single index and the reflectance follow from the mean electronic permittivity. The principal indices are listed lowest first, and the birefringence is their spread.", "Tensors have x along a and y in the plane of a and b, and a Born tensor is that of the atom at its site's listed position, with a row for each direction of the field. An element's sites are numbered in the structure's order.", "The structure's stability wasn't tested in HSE06.", "The remaining notes are on the crystal's structure and ground state.", "r²SCAN puts Cu's and Ag's filled d levels too high, so such a compound's gap is typically 0.6 to 1.1 eV too narrow, and can close."], "caution": "Some of these results are doubtful; see the notes after them.", "structure": {"cell": {"a": 7.404, "b": 18.397, "c": 5.391}, "sites": [["Rb", "4b", 0.25, 0.1826, 0], ["Cu", "4a", 0, 0, 0.2629], ["Cu", "4b", 0.25, 0.396, 0.2464], ["V", "4b", 0.25, 0.3934, 0.7468], ["S", "4b", 0.25, 0.2991, 0.5096], ["S", "4b", 0.25, 0.4927, 0.5137], ["S", "8c", 0.0095, 0.3942, 0.9814]], "relaxed_in": "r²SCAN", "starting_structure": "a measured one from the Crystallography Open Database"}, "values": {"electronic_permittivity": 4.9, "refractive_index": 2.21, "principal_refractive_indices": [2.09, 2.17, 2.372], "birefringence": 0.282, "reflectance_below_the_gap": 0.143, "electronic_polarisability_Å3_per_formula_unit": 24.8, "electronic_permittivity_tensor": [[4.71, 0, 0], [0, 4.37, 0], [0, 0, 5.63]], "born_charges_e": [{"site": "Rb", "mean": 1.48, "tensor": [[1.48, 0, 0], [0, 1.68, -0.03], [0, 0.01, 1.29]]}, {"site": "Cu1", "mean": 0.14, "tensor": [[0.06, 0.24, 0], [0.14, 0.01, 0], [0, 0, 0.36]]}, {"site": "Cu2", "mean": 0.11, "tensor": [[0.28, 0, 0], [0, 0.28, -0.03], [0, -0.02, -0.24]]}, {"site": "V", "mean": 2.14, "tensor": [[1.88, 0, 0], [0, 1.67, 0.55], [0, 0.72, 2.87]]}, {"site": "S1", "mean": -1.32, "tensor": [[-0.35, 0, 0], [0, -2.13, -0.86], [0, -1.53, -1.47]]}, {"site": "S2", "mean": -0.63, "tensor": [[-0.08, 0, 0], [0, -1.12, 0.63], [0, 0.88, -0.69]]}, {"site": "S3", "mean": -0.96, "tensor": [[-1.63, -0.18, 0.75], [0.01, -0.19, 0.03], [1.16, 0.24, -1.06]]}]}, "ground_state": {"method": "r²SCAN", "program": "dft", "energy_above_hull_meV_per_atom": 0, "magnetic_order": "none"}, "notes_on_the_results": {"notes": ["Where the gap without exact exchange is narrow or closed, as it is here, HSE06's electronic permittivity can be far off."]}, "run_times": {"this_property": ["HSE06 single point (16 atoms, 24 k-points): 49 s on 16 vCPUs (Intel Xeon).", "HSE06 DFPT permittivity and Born charges with their ground state (16 atoms, 24 k-points, further k-points of its own for the field's response): 80 s on 32 vCPUs (AMD EPYC).", "Together these used 56 vCPU-minutes."]}}